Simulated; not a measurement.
{"what": "Decomposition of cyclo[CH(SiH3)CHCHCHCH] in the gas", "formula": "SiC5H8", "abbreviations": {"CpH": "cyclopentadiene, C5H6", "Cp": "cyclopentadienyl, C5H5"}, "about": "The first step by which one uncharged molecule falls into two, in the gas, which competes with atomic layer deposition. Routes of several steps, chains of radicals, reactions between molecules and those on surfaces weren't searched, and any of them can be far faster. The molecule is a precursor, a co-reactant or a possible by-product of a cycle that deposits a conductor, and may never have been made. Formulas show which atoms are joined, and no multiple bonds.", "method": {"program": "The DFT code, in Gaussian basis sets, with all electrons and scalar relativity (X2C), but for the values that are marked as in plane waves.", "search": "The learned potential OrbMol-v2 searched each species' shapes, conformers and spins. It also ranked the breaking of every bond outside a ring, and the usual eliminations, in which an atom or group moves through a ring of up to six to another that then leaves. It sought the saddles of up to six with low products. DFT followed the loss of each ligand from a metal, and what the potential found likeliest of the rest. Retro-ene steps, those that break two bonds of a ring, and most within one alkyl group weren't searched.", "structures": "The lowest few forms of each low spin, and the saddles, were relaxed in PBE0-D3(BJ), which also gave the harmonic vibrations. That used x2c-TZVPPall on C and H, and the energies' basis on other atoms.", "energies": "Single points on those structures, each with a search for lower electronic states, in x2c-TZVPPall (quadruple zeta from K on) with added diffuse functions, and with no counterpoise correction. Open shells are unrestricted, and so is a singlet where that lowers it. Each species has the spin that is lowest in ωB97M-V, which is the main method, and a saddle has the molecule's. ωB97M(2) is a double hybrid, which can fail badly for a partly filled d shell.", "CCSD(T)": "On restricted Hartree–Fock orbitals, in x2c-TZVPPall, plus MP2's change on going to x2c-QZVPPall with added diffuse functions. Hf to Hg instead have cc-pwCVTZ-PP and cc-pwCVQZ-PP, with core potentials. The valence is correlated, with any shells just under it. It isn't extrapolated to a complete basis.", "plane_waves": "Four functionals that are used on metals' surfaces are shown for comparison, and enter no rate. They are PAW single points on the same structures and spins, with 10 Å or more between periodic images, and cutoffs centred on 510 or 570 eV. RPBE has no dispersion, and optB88-vdW is close kin to rev-vdW-DF2, so their agreement shows little.", "thermal_terms": "An ideal gas of rigid rotors with unscaled harmonic vibrations, in one conformer. The entropy of modes under about 100 cm⁻¹ is damped by Grimme's formula. All the methods share these terms, and the spin–orbit shift.", "charges_and_bond_orders": "Intrinsic charges come from the DFT code's own form of intrinsic atomic orbitals, and bond orders are Wiberg–Mayer indices in similar orbitals.", "rates": "A channel with a saddle has transition-state theory's rate, with no tunnelling. One without is a rough ceiling, as no path was calculated: the equilibrium constant, times the rate at which its products would rejoin at every collision of hard spheres 5 Å across. That ceiling and kT/h cap every channel. A barrier to rejoining, a change of spin or the need to line up can make the real rate lower by powers of ten. Each is then slowed to 100 Pa of N2 by Lindemann and Hinshelwood's formula, with strong collisions and harmonic states. They're forward rates alone, and an error of 10 kJ/mol changes one 8-fold at 300 °C. The shared entropies' error can be tenfold too, and isn't in the spread."}, "check_against_measurements": "On 36 measured main-group bond enthalpies (nearly all to H, halogens or alkyls, and none of them to Ga or In), ωB97M-V is off by a mean of 10 kJ/mol (3.1%), and passes the marks that were set beforehand. A check on 9 measured activation energies (of β-hydride elimination from alkyls of B, Al and Ga, and of the decay of SiH4, Si2H6 and GeH4) missed its marks, as only 5 gave a saddle in PBE0. With ωB97M-V added for such saddles, 9 of the same cases give one, and ωB97M-V is off by a mean of 10 kJ/mol (6.3%), and most on Si2H6, whose saddle lies under its products. Its changes between like molecules are 83% off, and too few are clear for a verdict. Against 5 measured rates of silanes' and aluminium alkyls' eliminations at high pressure, the rates were off by a mean factor of 18.1 in ωB97M-V, 19.8 in PBE0-D3(BJ) and 86.0 in r²SCAN-D4. As free-energy barriers, in ωB97M-V, 8 differences between them of over 0.2 eV (0.68 on average) were 29% off, and 100% had the right sign. So ωB97M-V missed our pass mark (tenfold, with differences under 50% off and 85% right in sign). No transition metal's rate was checked, nor the slowing at low pressure.", "searched": {"starts_of_the_molecule": 16, "channels_ranked_by_the_learned_potential": 9, "saddles_sought": 2, "saddles_that_it_found": 2}, "doubts": ["A molecule with a ring or a multiple bond often falls apart fastest by a shift of hydrogen, a retro-ene step or its ring's opening, which the total lacks."], "channels": [{"reaction": "cyclo[CH(SiH3)CHCHCHCH] → Cp + SiH3", "how": "a covalent bond breaks", "products_less_the_molecule": {"enthalpy_at_298_K_kJ_per_mol": {"ωB97M-V": 300.6, "PBE0-D3(BJ)": 286.5, "r²SCAN-D4": 271.6, "ωB97M(2)": 304.5, "CCSD(T)": 297.5}, "agreement": "They agree on its sign, and span 33 kJ/mol, or 11% of ωB97M-V's.", "the_same_in_plane_waves": {"rev-vdW-DF2": 283.0, "r²SCAN+rVV10": 273.5, "optB88-vdW": 280.0, "RPBE": 248.8}, "PBE0-D3(BJ)_entropy_at_298_K_and_1_bar_J_per_mol_K": 175}, "ceiling_on_the_forward_rate_at_300_°C": {"log10_per_s_in_100_Pa_of_N2": {"ωB97M-V": -8.4, "PBE0-D3(BJ)": -7.1, "r²SCAN-D4": -5.8, "ωB97M(2)": -8.8, "CCSD(T)": -8.1}, "in_ωB97M-V": {"at_high_pressure": {"log10_per_s": -8.4, "Arrhenius_energy_kJ_per_mol": 297, "log10_of_the_prefactor_per_s": 18.7}, "log10_of_the_share_of_10_Pa_of_this_reactant_that_this_step_alone_would_split_at_equilibrium": -7.2}}}, {"reaction": "cyclo[CH(SiH3)CHCHCHCH] → CpH + SiH2", "how": "H and C join and leave the same Si", "products_less_the_molecule": {"enthalpy_at_298_K_kJ_per_mol": {"ωB97M-V": 238.8, "PBE0-D3(BJ)": 256.4, "r²SCAN-D4": 263.8, "ωB97M(2)": 245.1, "CCSD(T)": 239.7}, "agreement": "They agree on its sign, and span 25 kJ/mol, or 10% of ωB97M-V's.", "the_same_in_plane_waves": {"rev-vdW-DF2": 240.2, "r²SCAN+rVV10": 265.5, "optB88-vdW": 240.1, "RPBE": 217.2}, "PBE0-D3(BJ)_entropy_at_298_K_and_1_bar_J_per_mol_K": 153}, "saddle": {"notes": "It's the lowest of 16 tries with the learned potential, refined in PBE0-D3(BJ). It was followed downhill to both sides in PBE0-D3(BJ).", "over_the_molecule": {"enthalpy_at_298_K_kJ_per_mol": {"ωB97M-V": 290.7, "PBE0-D3(BJ)": 268.8, "r²SCAN-D4": 261.7, "ωB97M(2)": 291.7, "CCSD(T)": 281.9}, "agreement": "They agree on its sign, and span 30 kJ/mol, or 10% of ωB97M-V's.", "the_same_in_plane_waves": {"rev-vdW-DF2": 244.4, "r²SCAN+rVV10": 263.0, "optB88-vdW": 248.8, "RPBE": 241.9}, "PBE0-D3(BJ)_entropy_at_298_K_and_1_bar_J_per_mol_K": 17}, "in_PBE0-D3(BJ)": {"imaginary_wavenumber_cm⁻¹": 935, "breaking": [{"bond": "Si–H", "length_Å": 1.552, "PBE0_order": 0.66}, {"bond": "Si–C", "length_Å": 2.419, "PBE0_order": 0.53}], "forming": [{"bond": "C–H", "length_Å": 1.541, "PBE0_order": 0.26}], "atoms_Å": "Si 0.000 0.000 0.000; H 0.800 0.128 1.257; H -1.333 0.572 0.340; H 0.009 -1.479 -0.470; C -0.690 -2.212 0.692; H -0.216 -2.030 1.650; C -2.124 -2.069 0.494; H -2.743 -1.350 1.007; C -2.512 -2.964 -0.452; H -3.512 -3.079 -0.845; C -1.373 -3.761 -0.844; H -1.396 -4.557 -1.574; C -0.284 -3.354 -0.148; H 0.721 -3.743 -0.207"}}, "forward_rate_at_300_°C": {"log10_per_s_in_100_Pa_of_N2": {"ωB97M-V": -12.6, "PBE0-D3(BJ)": -10.6, "r²SCAN-D4": -10.0, "ωB97M(2)": -12.7, "CCSD(T)": -11.8}, "in_ωB97M-V": {"at_high_pressure": {"log10_per_s": -12.6, "Arrhenius_energy_kJ_per_mol": 293, "log10_of_the_prefactor_per_s": 14.1}, "log10_of_the_share_of_10_Pa_of_this_reactant_that_this_step_alone_would_split_at_equilibrium": -4.9}}}, {"reaction": "cyclo[CH(SiH3)CHCHCHCH] → cyclo[C(SiH3)CHCHCHCH] + H", "how": "a covalent bond breaks", "products_less_the_molecule": {"enthalpy_at_298_K_kJ_per_mol": {"ωB97M-V": 350.1, "PBE0-D3(BJ)": 339.4, "r²SCAN-D4": 333.9, "ωB97M(2)": 353.7, "CCSD(T)": 352.1}, "agreement": "They agree on its sign, and span 20 kJ/mol, or 6% of ωB97M-V's.", "the_same_in_plane_waves": {"rev-vdW-DF2": 350.3, "r²SCAN+rVV10": 334.8, "optB88-vdW": 345.1, "RPBE": 322.3}, "PBE0-D3(BJ)_entropy_at_298_K_and_1_bar_J_per_mol_K": 129}, "ceiling_on_the_forward_rate_at_300_°C": {"log10_per_s_in_100_Pa_of_N2": {"ωB97M-V": -14.5, "PBE0-D3(BJ)": -13.5, "r²SCAN-D4": -13.0, "ωB97M(2)": -14.8, "CCSD(T)": -14.7}, "in_ωB97M-V": {"at_high_pressure": {"log10_per_s": -14.5, "Arrhenius_energy_kJ_per_mol": 352, "log10_of_the_prefactor_per_s": 17.6}, "log10_of_the_share_of_10_Pa_of_this_reactant_that_this_step_alone_would_split_at_equilibrium": -10.5}}}, {"reaction": "cyclo[CH(SiH3)CHCHCHCH] → cyclo[C(SiH2)CHCHCHCH] + H2", "how": "H moves from C to H through a ring of 4 atoms, and the bond between that H and Si breaks", "products_less_the_molecule": {"enthalpy_at_298_K_kJ_per_mol": {"ωB97M-V": 194.0, "PBE0-D3(BJ)": 190.5, "r²SCAN-D4": 178.0, "ωB97M(2)": 190.1, "CCSD(T)": 183.2}, "agreement": "They agree on its sign, and span 16 kJ/mol, or 8% of ωB97M-V's.", "the_same_in_plane_waves": {"rev-vdW-DF2": 160.0, "r²SCAN+rVV10": 179.6, "optB88-vdW": 159.4, "RPBE": 150.5}, "PBE0-D3(BJ)_entropy_at_298_K_and_1_bar_J_per_mol_K": 118}, "saddle": {"notes": "It's the lowest of 16 tries with the learned potential, refined in PBE0-D3(BJ). Only the potential's own saddle, which lies close by, was followed downhill to both sides.", "over_the_molecule": {"enthalpy_at_298_K_kJ_per_mol": {"ωB97M-V": 311.4, "PBE0-D3(BJ)": 291.0, "r²SCAN-D4": 283.0, "ωB97M(2)": 313.6, "CCSD(T)": 314.6}, "agreement": "They agree on its sign, and span 32 kJ/mol, or 10% of ωB97M-V's.", "the_same_in_plane_waves": {"rev-vdW-DF2": 272.7, "r²SCAN+rVV10": 282.7, "optB88-vdW": 278.9, "RPBE": 270.6}, "PBE0-D3(BJ)_entropy_at_298_K_and_1_bar_J_per_mol_K": 6}, "in_PBE0-D3(BJ)": {"imaginary_wavenumber_cm⁻¹": 1354, "breaking": [{"bond": "C–H", "length_Å": 1.751, "PBE0_order": 0.18}, {"bond": "Si–H", "length_Å": 1.724, "PBE0_order": 0.33}], "forming": [{"bond": "H–H", "length_Å": 0.988, "PBE0_order": 0.36}], "atoms_Å": "Si 0.000 0.000 0.000; H 1.477 0.055 -0.016; H -0.137 -0.032 1.718; H -0.680 1.302 -0.165; C -0.862 -1.524 -0.281; H -0.562 -0.816 1.292; C -2.284 -1.682 -0.440; H -3.008 -0.880 -0.472; C -2.538 -3.027 -0.553; H -3.513 -3.473 -0.692; C -1.306 -3.740 -0.466; H -1.197 -4.813 -0.527; C -0.282 -2.841 -0.298; H 0.771 -3.068 -0.204"}}, "forward_rate_at_300_°C": {"log10_per_s_in_100_Pa_of_N2": {"ωB97M-V": -15.1, "PBE0-D3(BJ)": -13.2, "r²SCAN-D4": -12.5, "ωB97M(2)": -15.3, "CCSD(T)": -15.4}, "in_ωB97M-V": {"at_high_pressure": {"log10_per_s": -15.1, "Arrhenius_energy_kJ_per_mol": 314, "log10_of_the_prefactor_per_s": 13.6}, "log10_of_the_share_of_10_Pa_of_this_reactant_that_this_step_alone_would_split_at_equilibrium": -3.7}}}], "these_channels_together": {"conditions": "10 Pa of the vapour in 100 Pa of N2. In ωB97M-V at 300 °C the fastest is cyclo[CH(SiH3)CHCHCHCH] → Cp + SiH3, which has only a ceiling. It's for single molecules, with no oligomer counted.", "fastest_of_them_at_300_°C": "the same in every method", "log10_of_the_ceiling_on_the_forward_rate_per_s": {"100 °C": {"ωB97M-V": -23.0, "PBE0-D3(BJ)": -21.0, "r²SCAN-D4": -18.9, "ωB97M(2)": -23.5, "CCSD(T)": -22.6}, "200 °C": {"ωB97M-V": -14.2, "PBE0-D3(BJ)": -12.6, "r²SCAN-D4": -11.0, "ωB97M(2)": -14.6, "CCSD(T)": -13.8}, "300 °C": {"ωB97M-V": -8.4, "PBE0-D3(BJ)": -7.1, "r²SCAN-D4": -5.8, "ωB97M(2)": -8.8, "CCSD(T)": -8.1}, "400 °C": {"ωB97M-V": -4.4, "PBE0-D3(BJ)": -3.3, "r²SCAN-D4": -2.2, "ωB97M(2)": -4.7, "CCSD(T)": -4.2}}, "spread_across_methods_in_powers_of_ten": {"100 °C": 4.6, "200 °C": 3.6, "300 °C": 3.0, "400 °C": 2.5}, "°C_at_which_the_ceiling_on_the_forward_rate_reaches_0.01_per_s": {"ωB97M-V": 480, "PBE0-D3(BJ)": 445, "r²SCAN-D4": 405, "ωB97M(2)": 490, "CCSD(T)": 470}, "°C_at_which_cyclo[CH(SiH3)CHCHCHCH] → Cp + SiH3_alone_would_split_1%_of_10_Pa_of_its_reactant_at_equilibrium": {"ωB97M-V": 650, "PBE0-D3(BJ)": 605, "r²SCAN-D4": 560, "ωB97M(2)": 665, "CCSD(T)": 640}}, "species": [{"species": "cyclo[CH(SiH3)CHCHCHCH]", "spin_in_ωB97M-V": "singlet", "in_PBE0-D3(BJ)": {"bond_lengths_Å": {"Si–H": [1.48, 1.49], "Si–C": [1.9], "C–H": [1.08, 1.09], "C–C": [1.35, 1.44, 1.48]}, "dipole_moment_D": 0.35, "highest_filled_level_eV": -6.51, "orbital_gap_eV": 5.84, "zero_point_energy_kJ_per_mol": 284.3, "entropy_at_298_K_J_per_mol_K": 328, "atoms_Å": "Si 0.000 0.000 0.000; H 1.466 0.068 0.242; H -0.627 1.173 0.666; H -0.280 0.026 -1.454; C -0.703 -1.612 0.729; H -0.482 -1.603 1.799; C -2.130 -1.628 0.340; H -2.881 -0.971 0.754; C -2.302 -2.544 -0.641; H -3.226 -2.745 -1.165; C -1.045 -3.207 -0.895; H -0.891 -3.978 -1.638; C -0.100 -2.699 -0.071; H 0.940 -2.988 -0.020"}}, {"species": "Cp", "spin_in_ωB97M-V": "doublet", "in_PBE0-D3(BJ)": {"bond_lengths_Å": {"C–H": [1.08], "C–C": [1.36, 1.37, 1.42, 1.44, 1.47]}, "atoms_Å": "C 0.000 0.000 0.000; H 0.212 0.166 -1.048; C 0.111 0.969 1.029; H 0.420 1.994 0.902; C -0.247 0.355 2.200; H -0.275 0.806 3.182; C -0.596 -1.044 1.906; H -0.916 -1.769 2.640; C -0.442 -1.245 0.572; H -0.614 -2.160 0.027"}}, {"species": "SiH3", "spin_in_ωB97M-V": "doublet", "in_PBE0-D3(BJ)": {"bond_lengths_Å": {"Si–H": [1.49]}, "atoms_Å": "Si 0.000 0.000 0.000; H 0.449 -0.590 1.287; H 0.640 -0.681 -1.155; H 0.249 1.464 -0.035"}}, {"species": "H", "spin_in_ωB97M-V": "doublet"}, {"species": "cyclo[C(SiH3)CHCHCHCH]", "spin_in_ωB97M-V": "doublet", "in_PBE0-D3(BJ)": {"bond_lengths_Å": {"Si–H": [1.49], "Si–C": [1.85], "C–C": [1.37, 1.42, 1.45, 1.47], "C–H": [1.08]}, "atoms_Å": "Si 0.000 0.000 0.000; H -0.422 1.402 -0.267; H -1.073 -0.922 -0.454; H 1.226 -0.250 -0.806; C 0.304 -0.284 1.799; C 1.258 0.390 2.658; H 1.935 1.172 2.339; C 1.169 -0.128 3.972; H 1.760 0.187 4.818; C 0.199 -1.095 3.960; H -0.127 -1.695 4.798; C -0.338 -1.188 2.598; H -1.120 -1.870 2.292"}}, {"species": "CpH", "spin_in_ωB97M-V": "singlet", "in_PBE0-D3(BJ)": {"bond_lengths_Å": {"C–H": [1.08, 1.1], "C–C": [1.34, 1.46, 1.49]}, "atoms_Å": "C 0.000 0.000 0.000; H 0.325 -0.948 -0.406; C 0.649 1.281 -0.261; H 1.522 1.412 -0.886; C -0.007 2.250 0.396; H 0.232 3.304 0.401; C -1.150 1.647 1.142; H -2.112 2.072 0.831; H -1.077 1.830 2.221; C -1.049 0.194 0.814; H -1.726 -0.560 1.188"}}, {"species": "SiH2", "spin_in_ωB97M-V": "singlet", "in_PBE0-D3(BJ)": {"bond_lengths_Å": {"Si–H": [1.52]}, "atoms_Å": "Si 0.000 0.000 0.000; H 1.512 0.040 -0.197; H -0.111 -1.256 -0.858"}}, {"species": "H2", "spin_in_ωB97M-V": "singlet", "in_PBE0-D3(BJ)": {"bond_lengths_Å": {"H–H": [0.74]}, "atoms_Å": "H 0.000 0.000 0.000; H -0.017 0.678 -0.309"}}, {"species": "cyclo[C(SiH2)CHCHCHCH]", "spin_in_ωB97M-V": "singlet", "in_PBE0-D3(BJ)": {"bond_lengths_Å": {"Si–H": [1.48], "Si–C": [1.72], "C–C": [1.36, 1.45], "C–H": [1.08]}, "atoms_Å": "Si 0.000 0.000 0.000; H 0.645 -1.113 0.725; H 0.514 0.252 -1.361; C -1.264 0.939 0.694; C -1.962 2.050 0.071; H -1.769 2.426 -0.922; C -2.882 2.509 0.958; H -3.565 3.332 0.798; C -2.805 1.716 2.169; H -3.422 1.859 3.045; C -1.839 0.774 2.018; H -1.536 0.029 2.738"}}], "relaxed_again_in_plane_waves": {"method": "From the same search, relaxed in rev-vdW-DF2 with the spin held, and with vibrations by finite differences. Its entropy is harmonic, at 1 bar, with softer modes raised to 50 cm⁻¹.", "species": [{"species": "cyclo[CH(SiH3)CHCHCHCH]", "in_rev-vdW-DF2": {"spin": "singlet", "entropy_at_298_K_J_per_mol_K": 331, "wavenumbers_cm⁻¹_(imaginary_as_negative)": "114 175 212 432 546 550 634 693 697 777 812 819 883 902 903 913 931 950 965 978 1023 1076 1105 1201 1279 1377 1449 1548 2147 2154 2192 2977 3108 3118 3132 3138"}}]}, "run_times": ["search over shapes, conformers and spins, with the learned potential OrbMol-v2, 8 runs (2 to 14 atoms): 11 to 38 s each on 4 vCPUs (AMD EPYC, Intel Xeon).", "rev-vdW-DF2 relaxations and vibrations in plane waves, in the DFT code (14 atoms): 711 s on 8 vCPUs (AMD EPYC).", "single points in four functionals in plane waves, in the DFT code, 13 runs (1 to 14 atoms): 44 to 273 s each on 8 vCPUs (AMD EPYC).", "PBE0-D3(BJ) relaxations and vibrations, in the DFT code, 9 runs (1 to 14 atoms): 3 to 106 s each on 4 vCPUs (AMD EPYC).", "single points in four functionals, with PBE0's charges and bond orders, in the DFT code, 11 runs (1 to 14 atoms): 4 to 148 s each on 4 vCPUs (AMD EPYC).", "survey of the ways to fall apart, with the learned potential OrbMol-v2 (14 atoms): 32 s on 4 vCPUs (Intel Xeon).", "CCSD(T) in a triple-zeta basis, and MP2 in a quadruple-zeta one, in the DFT code, 5 runs (12 to 14 atoms): 32 to 276 s each on 16 vCPUs (AMD EPYC).", "CCSD(T) in a triple-zeta basis, and MP2 in a quadruple-zeta one, in the DFT code, 2 runs (10 to 11 atoms): 31 to 84 s each on 8 vCPUs (AMD EPYC).", "CCSD(T) in a triple-zeta basis, and MP2 in a quadruple-zeta one, in the DFT code, 4 runs (1 to 4 atoms): 2 to 4 s each on 4 vCPUs (AMD EPYC).", "search for a saddle point, with the learned potential OrbMol-v2, 2 runs (14 atoms): 109 to 131 s each on 4 vCPUs (AMD EPYC).", "PBE0-D3(BJ) saddle search and vibrations, in the DFT code, 2 runs (14 atoms): 94 to 213 s each on 4 vCPUs (AMD EPYC)."]}